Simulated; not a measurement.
{"formula": "Bi4V2O11", "space_group": "P-1", "property": "point defect", "of": {"defect": "V vacancy"}, "method": {"name": "r²SCAN supercell at one k-point, searched from several starting structures in PBEsol, corrected for its size, and set against HSE06's band edges", "program": "VASP 6.6.1, with our DFT code for the band edges and the permittivity, and pydefect 0.10.1 for the correction"}, "notes": ["Charges from +1 to −5 were calculated, in a supercell of 68 atoms whose images lie 10.1 Å apart. There, at one mean-value k-point, away from Γ, VASP relaxed 54 defect structures with PBEsol, and then, with r²SCAN, the best at each charge that the defect held. A relaxation stops, often at its first step in the second functional, once it is predicted to gain under 4 meV more in the first or 8 meV in the second, and that gain is counted. One that runs out of steps may have up to 50 meV left. The size correction (after Kumagai and Oba) uses a static permittivity of 26 to 53 by axis."], "caution": "Some of these results are doubtful; see the notes after them.", "structure": {"cell": {"a": 5.675, "b": 5.665, "c": 8.167, "alpha": 72.41, "beta": 86.84, "gamma": 85.68}, "sites": [["Bi", "2i", 0.2508, 0.4685, 0.6642], ["Bi", "2i", 0.2617, 0.085, 0.346], ["V", "2i", 0.2283, 0.7528, 0.0264], ["O", "1a", 0, 0, 0], ["O", "2i", 0.0168, 0.7629, 0.4939], ["O", "2i", 0.1142, 0.4876, 0.1516], ["O", "2i", 0.3386, 0.7291, 0.8324], ["O", "2i", 0.4376, 0.8053, 0.1438], ["O", "2i", 0.4877, 0.2574, 0.4879]], "relaxed_in": "r²SCAN", "starting_structure": "a calculated one from the Alexandria database"}, "values": {"host_band_gap_eV": 3.3, "stable_charges": null, "transition_levels": [{"charges": "+1/0", "above_valence_band_eV": 0.81, "below_conduction_band_eV": 2.49}, {"charges": "0/-1", "above_valence_band_eV": 1.32, "below_conduction_band_eV": 1.98}, {"charges": "-1/-2", "above_valence_band_eV": 1.39, "below_conduction_band_eV": 1.92}, {"charges": "-2/-3", "above_valence_band_eV": null, "below_conduction_band_eV": null}, {"charges": "-3/-5", "above_valence_band_eV": null, "below_conduction_band_eV": null}], "formation_energy_with_fermi_level_at_valence_band_top_eV": {"+1": 3.12, "0": 3.93, "-1": 5.25, "-2": 6.64, "-3": null, "-4": 10.61, "-5": 11.73}, "formation_energy_with_fermi_level_in_mid_gap_eV": null, "growth_for_these_energies": {"favours_the_defect": "most", "chemical_potentials_from_elements_at_0_K_eV": {"V": -6.7}, "in_equilibrium_with": ["O₂ gas at 1000 K and 1 bar", "solid BiVO₄ from the Materials Project", "solid Bi₂₄V₂O₄₁ from the Materials Project"]}, "opposite_growth": {"chemical_potentials_from_elements_at_0_K_eV": {"V": -5.2}, "in_equilibrium_with": ["solid BiVO₄ from the Materials Project", "solid Bi₂₄V₂O₄₁ from the Materials Project", "solid Bi₆V₃O₁₆ from the Materials Project"], "adds_to_formation_energy_eV": 1.5}, "unpaired_electrons": {"+1": 0, "0": 1, "-1": 2, "-2": 1, "-3": 0, "-5": 0}, "capture_of_a_carrier": {"charge_before": -1, "captures": "electron", "zero_phonon_line_eV": 1.91, "relaxation_energy_eV": 1.57, "mean_phonon_energy_meV": null, "huang_rhys_factor": null, "classical_barrier_to_nonradiative_capture_eV": null, "emission_peak_if_radiative_eV": null, "emission_width_at_300_K_eV": null}}, "ground_state": {"method": "r²SCAN", "program": "our DFT code", "energy_above_hull_meV_per_atom": 11, "magnetic_order": "none"}, "notes_on_the_results": {"notes": ["Aligned by the mean electrostatic potential, HSE06's valence-band top lies 0.46 eV below r²SCAN's, and its conduction-band bottom 0.39 eV above r²SCAN's, whose gap is 2.45 eV with the supercell's settings. These values leave out spin–orbit coupling, which narrows the ground state's gap by 0.08 eV. Unless it is said below, a deep level stays put while those edges move, so its depth changes by that edge's shift.", "At a charge of −5, one O atom nearby moves 2.0 Å away from the site, and then has 1 V at 1.90 Å and 1 Bi at 2.23 Å, while one other O atom moves 1.1 Å. At a charge of −2, with one unpaired electron and 91% of the atoms' spin on two O, one O atom nearby moves 2.9 Å, into the empty site, and then has 1 O at 1.33 Å, while one other O atom moves 2.2 Å away from the site. At a charge of −1, with two unpaired electrons and 92% of the atoms' spin on two O, its 4 nearest O (at first 1.66 to 1.81 Å away) move by up to 0.3 Å outwards and 0.7 Å inwards, and two O have formed a bond of 1.23 Å. At a charge of 0, with one unpaired electron and 84% of the atoms' spin on three O, one O atom nearby moves 1.8 Å, into the empty site, and then has 2 O at 1.36 Å. At a charge of +1, one O atom nearby moves 1.9 Å, into the empty site, and then has 2 O at 1.32 Å.", "At a charge of −3 it or the atoms near it can rearrange, but the best such structure that was found misses being stable by 0.33 eV where it comes nearest: one O atom nearby moves 1.5 Å, and then has 1 O at 1.46 Å, while 2 other O atoms move 1.1 to 1.3 Å.", "At a charge of −1 the defect can capture an electron from the conduction-band bottom, which frees 1.91 eV. The atoms then rearrange, by 24.4 amu^½ Å in mass-weighted distance, and give 1.57 eV to phonons, so the emission peaks at 0.35 eV. Of that relaxation, 0.27 eV is the correction for the cell's size, mostly for the ions' polarisation beyond it. The motion and its forces are only those within the cell. An atom moves by 1.5 Å or more, so that distance is too long if a like site lies nearer. By the forces that set off that motion, the phonons' mean energy is 59 meV, and so the Huang–Rhys factor is 26. That makes the band 0.72 eV wide at half its height in the cold, and 0.79 eV at 300 K. The two states' parabolas cross 0.02 eV up, which is the classical barrier to capture without light. Any error in HSE06's gap passes into these energies. One pair of parabolas doesn't describe so long a move, so the phonons' energy, the Huang–Rhys factor and the barrier can't be trusted. By these energies so much of what the capture frees goes to phonons that it would hardly give light, so its peak and width are only for information. The electron is taken from its band's edge, though by this method it first traps itself in this crystal, by 0.38 eV, which would lower the zero-phonon line by as much. In our tests in GaN, this method's emission peaks were 0.15 to 0.9 eV too low.", "At a charge of +1 and −1 at least one starting structure didn't settle, or rearranged the whole cell, and is left out. At a charge of −3 or above, the vacancy's holes can bond the anions around it in many ways. So further starting structures brought those anions together, or moved one towards the empty site. The most promising new structures, if any, were also relaxed in r²SCAN, and count where it finds them clearly lower. A still lower one isn't ruled out. At a charge of −5 the correction for the cell's size is 1.3 eV. It takes the charge as a point, and hasn't been tested here at so high a charge, so what rests on that state is less sure than usual.", "The closed shell at a charge of −3 came out unstable beside a stable open one, from whose structure it wasn't started. So a lower form or spin of it may have been missed, and its energy and levels aren't settled. That charge may be the lowest in mid-gap, so the energy there isn't settled.", "These numbers aren't settled, and are only for information. The charges that came out stable are +1, 0, −1, −2 and −5. With the Fermi level at the valence-band top, the formation energy came out at 8.66 eV at a charge of −3. Counted from the valence-band top, the runs put the level (−2/−5) at 1.70 eV. In mid-gap the formation energy came out at 3.34 eV.", "O₂ is taken as no richer than at 1000 K and 1 bar, and all else is at 0 K. With the Fermi level less than 0.96 eV below the conduction-band bottom its energy is below zero, so it would form until it had pushed the Fermi level back.", "The charge −1 is stable by only 0.03 eV, which is within this method's error, so it may not be stable at all. Each charge's spin was chosen at a k-point that splits degenerate levels, and in PBEsol unless another came close there, so a higher one may be the true one. Only the nearest neighbours are listed, so longer bonds may be left out. In such a compound of Bi and V, HSE06's gap may be too wide as well as too narrow, and the levels' depths err with it. The edges' error also passes into the formation energies of charged states, and of those with a shallow or localised carrier.", "The remaining notes are on the crystal's structure and ground state.", "Such an estimate is often off by about 10 meV per atom. The estimate rests on a structure that a learned potential relaxed, and DFT didn't.", "Another structure of this formula, one from the Materials Project in space group P2_1/c, lies 5 meV per atom below the crystal.", "Without spin–orbit coupling, a wide gap in r²SCAN of an oxide of Bi is typically within about 10% of the measured edge of absorption."], "on_the_method": {"known_error": "This sort of defect wasn't checked systematically, but donors' levels deeper than 0.1 eV were 0.4 eV from measured ones on average, and anion vacancies' 0.6 eV; formation energies were 0.5 eV off for Schottky and Frenkel pairs, nearly all in halides, and a like calculation of neutral oxygen vacancies was 0.8 eV off."}}, "run_times": {"this_property": ["Our DFT code, r²SCAN single point (17 atoms, 48 k-points): 12 s on 4 vCPUs (AMD EPYC).", "Our DFT code, HSE06 single point with band energies (17 atoms, 48 k-points, bands at 2 k-points): 2.3 min on 16 vCPUs (AMD EPYC).", "Our DFT code, r²SCAN single point with band energies (17 atoms, 80 k-points, bands at 4 k-points): 10 s on 16 vCPUs (AMD EPYC).", "Our DFT code, r²SCAN DFPT Γ-point phonons, permittivity and Born charges with their ground state (17 atoms, 72 k-points, further k-points of its own for the field's response): 67 s on 16 vCPUs (AMD EPYC).", "Our DFT code, r²SCAN DFPT Γ-point phonons with their ground state (17 atoms, 280 k-points): 4.5 min on 16 vCPUs (AMD EPYC).", "pydefect, finite-size charge corrections, 64 runs: 2 to 3 s each on 4 vCPUs, summing to 2.4 min.", "Its runs, timed or not, include those on the perfect crystal, and any on an element, but not those behind its hull of competing phases."]}}